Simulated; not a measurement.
{"formula": "Zr2Ni2Sn", "space_group": "P4/mbm", "property": "Raman spectrum", "method": {"name": "harmonic modes at Γ, from force constants by perturbation theory in r²SCAN", "program": "The DFT code, with our own scripts for the modes and their symmetries", "known_error": "In our tests on 8 metals, half of 23 measured Raman lines were met within 2.1%, but three were 13 to 15% off."}, "notes": ["The lines' areas aren't calculated.", "The k-points can move a metal's low modes far: in our tests a denser mesh raised one by half in one metal, and made a large imaginary one real in another.", "The values leave out spin–orbit coupling.", "The remaining notes are on the crystal's structure and ground state.", "A real form can lie above another if it is made at high pressure or temperature. DFT can also misrank two forms, as r²SCAN puts rutile above anatase, and hcp Co above bcc."], "caution": "Some of these results are doubtful; see the notes after them.", "values": {"lines_allowed_by_symmetry": 8, "strongest_line_cm-1": null, "strongest_line_percent_of_area": null, "strongest_line_efficiency_1e-9_per_cm_per_sr": null, "total_efficiency_1e-9_per_cm_per_sr": null, "lines": [{"frequency_cm-1": 117, "symmetry": "Eg", "kinetic_energy_and_motion": "Zr 72%, Ni 28%"}, {"frequency_cm-1": 125, "symmetry": "B1g", "kinetic_energy_and_motion": "Ni 55%, Zr 45%"}, {"frequency_cm-1": 140, "symmetry": "A1g", "kinetic_energy_and_motion": "Zr 90%"}, {"frequency_cm-1": 156, "symmetry": "B1g", "kinetic_energy_and_motion": "Zr 55%, Ni 45%"}, {"frequency_cm-1": 166, "symmetry": "Eg", "kinetic_energy_and_motion": "Ni 72%, Zr 28%"}, {"frequency_cm-1": 205, "symmetry": "B2g", "kinetic_energy_and_motion": "Zr 96%"}, {"frequency_cm-1": 236, "symmetry": "A1g", "kinetic_energy_and_motion": "Ni 90%"}, {"frequency_cm-1": 251, "symmetry": "B2g", "kinetic_energy_and_motion": "Ni 96%"}], "optical_modes_by_where_symmetry_allows_them": {"Raman": "2A1g + 2B1g + 2B2g + 2Eg", "infrared": "2A2u + 5Eu", "neither Raman nor infrared": "A1u + 2A2g + 2B1u"}}, "structure": {"cell": {"a": 7.076, "c": 3.411}, "sites": [["Zr", "4g", 0.1693, 0.6693, 0], ["Ni", "4h", 0.3752, 0.8752, 0.5], ["Sn", "2b", 0, 0, 0.5]], "relaxed_in": "r²SCAN", "starting_structure": "a measured one from the Crystallography Open Database"}, "ground_state": {"method": "r²SCAN", "program": "dft", "energy_above_hull_meV_per_atom": 46, "magnetic_order": "none"}, "notes_on_the_results": {"notes": ["In r²SCAN the crystal has no gap, so any laser would be in resonance.", "Its harmonic spectrum, by frozen waves, has a mode of 71i cm⁻¹ at Z, so the crystal may distort at 0 K, and all of this is for the undistorted structure.", "The remaining notes are on the crystal's structure and ground state.", "Another structure of this formula, one from the Materials Project in space group P4_2/mnm, lies 9 meV per atom below the crystal."]}, "run_times": {"this_property": ["r²SCAN DFPT Γ-point phonons with their ground state (10 atoms, 500 k-points): 14 min on 16 vCPUs (Intel Xeon)."]}}